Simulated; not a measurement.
{"formula": "VPt2Al4", "space_group": "R-3m", "property": "electric field gradients and quadrupole couplings", "method": {"name": "r²SCAN", "program": "dft", "known_error": "These runs use the DFT code's usual PAW data, as the ground state did."}, "notes": ["The gradients are for atoms at rest. Vzz is the tensor's principal value of largest size. A coupling is the size of eQVzz/h, for the isotope's tabulated quadrupole moment Q (Stone, IAEA, INDC(NDS)-0833, 2021). A site's number counts its element's sites in the structure's order.", "Spin–orbit coupling is left out, which can move the gradients at and beside Pt. In our tests it moved some heavy elements' by next to nothing, and Bi's in Bi₂Se₃ by over half.", "We haven't compared a gradient at Pt with measurement, so the known error doesn't cover it.", "The gradients are those of the magnetic state, whose order, uneven filling of the orbitals or slight distortion can give a site a gradient or an asymmetry that the structure's symmetry forbids. Where it makes a site's atoms differ, the largest is given. An NQR line leaves out the hyperfine field of that order, which would split it.", "The remaining notes are on the crystal's structure and ground state.", "r²SCAN can give a metal moments that are too large, or that the real one lacks, and can choose the wrong order."], "caution": "Some of these results are doubtful; see the notes after them.", "structure": {"cell": {"a": 4.27, "c": 20.547}, "sites": [["V", "3a", 0, 0, 0], ["Pt", "6c", 0, 0, 0.253], ["Al", "6c", 0, 0, 0.1301], ["Al", "6c", 0, 0, 0.3848]], "relaxed_in": "r²SCAN", "starting_structure": "a guess, made by putting other elements into another crystal's structure, and relaxing or resizing it with learned potentials"}, "values": {"sites": {"V": {"Vzz_1e21_V_per_m2": -0.71, "asymmetry": 0.0, "isotope": "51V", "quadrupole_coupling_size_MHz": 0.892, "highest_NQR_line_MHz": 0.191}, "Pt": {"Vzz_1e21_V_per_m2": 3.45, "asymmetry": 0.0, "Vzz_axis": "along c (towards a neighbouring Al)"}, "Al1": {"Vzz_1e21_V_per_m2": -2.56, "asymmetry": 0.0, "isotope": "27Al", "quadrupole_coupling_size_MHz": 9.09, "highest_NQR_line_MHz": 2.73}, "Al2": {"Vzz_1e21_V_per_m2": 3.07, "asymmetry": 0.0, "isotope": "27Al", "quadrupole_coupling_size_MHz": 10.9, "highest_NQR_line_MHz": 3.27}}}, "ground_state": {"method": "r²SCAN", "program": "dft", "energy_above_hull_meV_per_atom": 0, "magnetic_order": "ferromagnetic"}, "notes_on_the_results": {"notes": ["By Löwdin's projections in the DFT code, Pt's d orbitals hold 9.00 electrons, and dxy + dx²−y² − (dxz + dyz)/2 − dz² is −0.01, with z along the axis of Vzz. These counts move charge from anions to cations, so they compare only between sites with like neighbours, and to about 0.03 electron. A positive imbalance makes Vzz more positive, but uneven p orbitals, which aren't counted, often outweigh it.", "The gradient at Pt is what is left of large parts that cancel.", "At V, Al1 and Al2, a coarser mesh of k-points may change the gradient by up to a quarter, or by 0.04 × 10²¹ V/m² where it is small."]}, "run_times": {"this_property": ["r²SCAN single point with electric field gradients (7 atoms, 4,000 k-points, spin-polarised): 2.0 min on 4 vCPUs (Intel Xeon).", "r²SCAN single point with electric field gradients on a coarser k-mesh as a check (7 atoms, 2,048 k-points, spin-polarised): 84 s on 4 vCPUs (Intel Xeon).", "r²SCAN single point (7 atoms, 1,024 k-points, spin-polarised): 56 s on 4 vCPUs (AMD EPYC).", "Together these used 17 vCPU-minutes."]}}